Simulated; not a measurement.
{"formula": "Cs3PuCl7", "space_group": "Cm", "property": "band gap", "method": {"name": "HSE06, without phonons or spin–orbit coupling", "program": "dft", "known_error": "We have no test on such magnets, and in our tests on four magnetic dioxides of actinides HSE06 missed the measured gap by 0.3 eV on average."}, "notes": ["The least direct gap is taken within one spin.", "Spin–orbit coupling, which is left out, splits a partly filled f shell, and may change this gap markedly.", "Coordinates of k are in the reciprocal axes of the conventional cell.", "The remaining notes are on the crystal's structure and ground state.", "A partly filled 5f shell has several states in r²SCAN, and a calculation can end in one that is up to 0.1 eV per atom above the lowest, with another gap and another ranking of the magnetic orders.", "r²SCAN puts the filled 5f levels of plutonium too high and the empty ones too low, so the real gap may be much wider than r²SCAN's, as it was by 1.5 to 2 eV in our tests of three dioxides.", "r²SCAN+rVV10 can choose the wrong magnetic order, or give one to a crystal that really has none."], "caution": "The crystal's structure or ground state is in some doubt; see the notes after the results.", "values": {"band_gap_eV": 2.26, "gap_type": "indirect, but nearly direct", "valence_top_at": "Γ", "conduction_bottom_at": "zone-boundary point k = (1, 0, −0.5)", "least_direct_gap_eV": 2.28, "least_direct_gap_at": "zone-boundary point k = (0, 0, 0.5)", "band_gap_with_spin_orbit_eV": null}, "structure": {"cell": {"a": 9.123, "b": 10.009, "c": 9.158, "beta": 110.62}, "sites": [["Cs", "2a", 0, 0, 0], ["Cs", "4b", 0.1017, 0.2542, 0.5276], ["Pu", "2a", 0.5079, 0, 0.0516], ["Cl", "2a", 0.3917, 0, 0.2788], ["Cl", "2a", 0.59, 0, 0.8052], ["Cl", "2a", 0.8933, 0, 0.6096], ["Cl", "4b", 0.2097, 0.322, 0.2056], ["Cl", "4b", 0.3069, 0.1797, 0.9049]], "relaxed_in": "r²SCAN+rVV10", "starting_structure": "a calculated one from the Alexandria database"}, "ground_state": {"method": "r²SCAN+rVV10", "program": "dft", "energy_above_hull_meV_per_atom": 64, "band_gap_eV": 1.1, "band_gap_with_spin_orbit_eV": 1.19, "magnetic_order": "ferromagnetic", "kind_of_order_is_decided_in_this_method": false}, "notes_on_the_results": {"notes": ["Both edges belong to the majority spin.", "HSE06 with spin–orbit coupling isn't set up here for magnets. The change that the coupling makes in r²SCAN+rVV10 would leave a gap of 2.35 eV, but what it does to this partly filled shell there needn't hold in HSE06.", "The remaining notes are on the crystal's structure and ground state.", "The crystal's relaxation moved far from the starting structure.", "The ground state's moments on plutonium are the spins alone, without the orbital moments that spin–orbit coupling brings. The real moments on plutonium, and their order, may be quite different, or they may vanish.", "The magnetic order is undecided, since the lowest states are too close to rank with confidence."]}, "run_times": {"this_property": ["HSE06 single point with band energies, 2 runs (11 atoms, 18 k-points, bands at 7 k-points, spin-polarised): 8.8 to 12 min each on 16 vCPUs (Intel Xeon).", "PBEsol+U single point, 2 runs (11 atoms, 9 k-points, spin-polarised): 18 s each on 4 vCPUs (Intel Xeon).", "PBEsol+U search for the lowest filling of the orbitals (11 atoms, 9 k-points, spin-polarised, light settings): 39 s on 4 vCPUs (Intel Xeon).", "Together these used 5.5 vCPU-hours."]}}